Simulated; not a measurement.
{"formula": "Mg2Ni3Sn", "space_group": "P6_3/mmc", "property": "plasma frequency and Fermi velocity", "method": {"name": "r²SCAN", "program": "The DFT code and BoltzTraP2 26.3.1", "known_error": "In our tests on 28 metals, its plasma frequencies missed the measured ones by 13% in the median and were mostly too high, most of all in the magnets Fe and FeSn, at 1.7 and 2.6 times the measured."}, "notes": ["BoltzTraP2 interpolated the bands from 1524 irreducible k-points. The sums over the Fermi surface are at 300 K, without spin–orbit coupling. The plasma frequency is Drude's, unscreened. All electrons are taken to have one mean free path λ, which isn't calculated. Correlations that make electrons heavier are left out."], "structure": {"cell": {"a": 5.098, "c": 7.92}, "sites": [["Mg", "4f", "1/3", "2/3", 0.0693], ["Ni", "6h", 0.8218, 0.6436, 0.25], ["Sn", "2a", 0, 0, 0]], "relaxed_in": "r²SCAN", "starting_structure": "a calculated one from the Open Quantum Materials Database"}, "values": {"plasma_frequency_eV": 3.43, "rms_fermi_velocity_1e5_m_per_s": 3.88, "resistivity_times_mean_free_path_1e-16_ohm_m2": 18.2, "lowest_plasma_frequency_eV": 3.07, "highest_plasma_frequency_eV": 4.05, "resistivity_times_mean_free_path_along_best_axis_1e-16_ohm_m2": 13.5, "resistivity_times_mean_free_path_along_worst_axis_1e-16_ohm_m2": 22.1}, "ground_state": {"method": "r²SCAN", "program": "dft", "energy_above_hull_meV_per_atom": 7, "magnetic_order": "none"}, "notes_on_the_results": {"notes": ["The plasma frequency is 3.07 eV in the ab plane and 4.05 along c, with a root mean square of 3.43. On their own k-mesh, these sums have 0.44 states per eV and atom at the Fermi level.", "The resistivity times λ is 22.1 × 10⁻¹⁶ Ω m² in the ab plane and 13.5 along c, with a harmonic mean of 18.2."]}, "run_times": {"this_property": ["r²SCAN single point with band energies (12 atoms, 320 k-points, bands at 48 k-points): 23 s on 4 vCPUs (Intel Xeon).", "r²SCAN single point with band energies, 9 runs (12 atoms, 320 k-points): from 9 s (bands at 105 k-points) to 25 s (bands at 320 k-points) on 16 vCPUs (AMD EPYC), summing to 2.5 min.", "BoltzTraP2, band interpolation and Boltzmann transport, 5 runs (12 atoms, 9 bands): from 4 s (48 irreducible k-points) to 28 s (1,524 irreducible k-points) on 4 vCPUs (AMD EPYC), summing to 49 s.", "Together these used 45 vCPU-minutes."]}}